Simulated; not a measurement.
{"material": "amorphous Zn₀.₇Zr₀.₃O₀.₇₉N₀.₃₄ on GaN", "family": "amorphous insulators on GaN and silicon carbide", "design": {"channel": "GaN", "host": "Zn", "guest": "Zr", "share": 0.3, "nitrogen": 0.3}, "what": "one periodic stack of amorphous Zn₀.₇Zr₀.₃O₀.₇₉N₀.₃₄ and GaN(0001), with two interfaces", "formula": "Ga120Zn44Zr19H18N144O55", "method": "Quenched from the melt with the learned potential PET-MAD, and partly relaxed in r²SCAN with the channel's inner planes held. The barriers use this stack's line-up, HSE06 edges for the channel, and dielectric-dependent PBE0 edges for the vibrating glass. The channel is two mirrored halves, whose backs are capped with hydrogen and face each other across a gap.", "check_against_measurements": {"summary": "Barriers for holes were compared with 18 photoemission values from three groups, mostly of simple oxides on GaN. A change of insulator within one group's values was 0.63 eV off, against 1.03 eV for predicting no change, but among the metal oxides alone it was hardly better than predicting no change. Barriers for electrons failed the same check (1.6 eV off, no better than no change), and oxynitrides, the interface's own dipole and the other properties are unchecked.", "properties": {"barrier for holes": {"bar": "missed, with an error in a change of 0.63 eV, where 0.5 was allowed and predicting no change gives 1.03", "least_change_taken_as_resolved": "0.65 eV"}}, "failed": {"barrier for electrons": "an error in a change of 1.63 eV, against a bar of 0.50 and 1.60 for predicting no change"}}, "known_limit": "Against 12 measured cases on GaN and SiC, ten of this method's conduction edges were within about 0.8 eV, as often high as low. MgO's was about 3 eV too low, and that of an oxide of Al and Ti 1.5 eV too high. So a change in the barrier for electrons between insulators was no better than predicting none.", "caveats": ["By our own rule, a cell is partly crystallised if its cations' strongest Bragg peak is over half a perfect crystal's. Glassy ones have 0.15 to 0.4 of it, and some lie between.", "The hybrid's gaps of these glasses can miss those of real films by about 2 eV either way. Silica's is 9.9 eV against a measured 8.9 (Afanas'ev and Stesmans, 2000), and MgO's barriers on GaN are 2.3 eV for holes and 0.1 for electrons, against a measured 1.2 and 2.8 (Supardan and colleagues, 2019)."], "against_photoemission": "This very pair wasn't compared. In the check's ZnO on GaN, the barrier for holes is 0.71 eV below one group's measured value. Nitrogen moves the valence edge, and this design may miss by another amount.", "quench_ps": 14.7, "partly_crystallised": false, "strongest_bragg_peak_of_the_cations": 0.303, "barriers_ev": {"electrons": -0.409, "holes": 0.386}, "r2scan_gap_at_one_k_point_ev": 1.228, "largest_force_left_ev_angstrom": 0.427, "structure_from_learned_potential": {"lattice_angstrom": [[9.567, 5.524, 0.0], [-9.567, 5.524, 0.0], [0.0, 0.0, 48.113]], "sites_fractional": [["Ga", 0.001, 0.5086, 0.583], ["Ga", 0.168, 0.84, 0.5838], ["Ga", 0.0016, 0.0059, 0.5812], ["Ga", 0.169, 0.3409, 0.5833], ["Ga", 0.3358, 0.6762, 0.585], ["Ga", 0.3368, 0.1748, 0.5831], ["Ga", 0.503, 0.511, 0.5841], ["Ga", 0.6668, 0.8401, 0.5818], ["Ga", 0.498, 0.0044, 0.5822], ["Ga", 0.6719, 0.3406, 0.584], ["Ga", 0.8353, 0.6741, 0.5817], ["Ga", 0.834, 0.1743, 0.5824], ["N", 0.168, 0.6738, 0.5702], ["N", 0.3326, 0.0048, 0.5696], ["N", 0.1681, 0.1731, 0.5694], ["N", 0.3351, 0.5086, 0.57], ["N", 0.5003, 0.8394, 0.5695], ["N", 0.5051, 0.3427, 0.5699], ["N", 0.6695, 0.6748, 0.5693], ["N", 0.8348, 0.0073, 0.5695], ["N", 0.6668, 0.1713, 0.5698], ["N", 0.8357, 0.5071, 0.5695], ["N", 0.0025, 0.8394, 0.5695], ["N", 0.0006, 0.3407, 0.57], ["Ga", 0.1674, 0.6676, 0.5296], ["Ga", 0.3329, 0.0005, 0.5292], ["Ga", 0.1675, 0.168, 0.5291], ["Ga", 0.3339, 0.5013, 0.5297], ["Ga", 0.4992, 0.8334, 0.5291], ["Ga", 0.5009, 0.3349, 0.5297], ["Ga", 0.6663, 0.6669, 0.529], ["Ga", 0.8334, 0.0009, 0.5289], ["Ga", 0.6665, 0.1674, 0.5292], ["Ga", 0.8334, 0.5002, 0.5291], ["Ga", 0.0007, 0.8338, 0.5289], ["Ga", 0.0006, 0.3345, 0.5293], ["N", 0.0, 0.5, 0.5159], ["N", 0.1667, 0.8333, 0.5159], ["N", 0.0, 0.0, 0.5159], ["N", 0.1667, 0.3333, 0.5159], ["N", 0.3333, 0.6667, 0.5159], ["N", 0.3333, 0.1667, 0.5159], ["N", 0.5, 0.5, 0.5159], ["N", 0.6667, 0.8333, 0.5159], ["N", 0.5, 0.0, 0.5159], ["N", 0.6667, 0.3333, 0.5159], ["N", 0.8333, 0.6667, 0.5159], ["N", 0.8333, 0.1667, 0.5159], ["Ga", 0.0, 0.5, 0.4752], ["Ga", 0.1667, 0.8333, 0.4752], ["Ga", 0.0, 0.0, 0.4752], ["Ga", 0.1667, 0.3333, 0.4752], ["Ga", 0.3333, 0.6667, 0.4752], ["Ga", 0.3333, 0.1667, 0.4752], ["Ga", 0.5, 0.5, 0.4752], ["Ga", 0.6667, 0.8333, 0.4752], ["Ga", 0.5, 0.0, 0.4752], ["Ga", 0.6667, 0.3333, 0.4752], ["Ga", 0.8333, 0.6667, 0.4752], ["Ga", 0.8333, 0.1667, 0.4752], ["N", 0.1667, 0.6667, 0.4619], ["N", 0.3333, 1.0, 0.4619], ["N", 0.1667, 0.1667, 0.4619], ["N", 0.3333, 0.5, 0.4619], ["N", 0.5, 0.8333, 0.4619], ["N", 0.5, 0.3333, 0.4619], ["N", 0.6667, 0.6667, 0.4619], ["N", 0.8333, 1.0, 0.4619], ["N", 0.6667, 0.1667, 0.4619], ["N", 0.8333, 0.5, 0.4619], ["N", 0.0, 0.8333, 0.4619], ["N", 1.0, 0.3333, 0.4619], ["Ga", 0.1667, 0.6667, 0.4212], ["Ga", 0.3333, 1.0, 0.4212], ["Ga", 0.1667, 0.1667, 0.4212], ["Ga", 0.3333, 0.5, 0.4212], ["Ga", 0.5, 0.8333, 0.4212], ["Ga", 0.5, 0.3333, 0.4212], ["Ga", 0.6667, 0.6667, 0.4212], ["Ga", 0.8333, 1.0, 0.4212], ["Ga", 0.6667, 0.1667, 0.4212], ["Ga", 0.8333, 0.5, 0.4212], ["Ga", 0.0, 0.8333, 0.4212], ["Ga", 1.0, 0.3333, 0.4212], ["N", 0.0, 0.5, 0.4079], ["N", 0.1667, 0.8333, 0.4079], ["N", 0.0, 0.0, 0.4079], ["N", 0.1667, 0.3333, 0.4079], ["N", 0.3333, 0.6667, 0.4079], ["N", 0.3333, 0.1667, 0.4079], ["N", 0.5, 0.5, 0.4079], ["N", 0.6667, 0.8333, 0.4079], ["N", 0.5, 0.0, 0.4079], ["N", 0.6667, 0.3333, 0.4079], ["N", 0.8333, 0.6667, 0.4079], ["N", 0.8333, 0.1667, 0.4079], ["Ga", 0.0, 0.5, 0.3672], ["Ga", 0.1667, 0.8333, 0.3672], ["Ga", 0.0, 0.0, 0.3672], ["Ga", 0.1667, 0.3333, 0.3672], ["Ga", 0.3333, 0.6667, 0.3672], ["Ga", 0.3333, 0.1667, 0.3672], ["Ga", 0.5, 0.5, 0.3672], ["Ga", 0.6667, 0.8333, 0.3672], ["Ga", 0.5, 0.0, 0.3672], ["Ga", 0.6667, 0.3333, 0.3672], ["Ga", 0.8333, 0.6667, 0.3672], ["Ga", 0.8333, 0.1667, 0.3672], ["N", 0.1667, 0.6667, 0.3539], ["N", 0.3333, 1.0, 0.3539], ["N", 0.1667, 0.1667, 0.3539], ["N", 0.3333, 0.5, 0.3539], ["N", 0.5, 0.8333, 0.3539], ["N", 0.5, 0.3333, 0.3539], ["N", 0.6667, 0.6667, 0.3539], ["N", 0.8333, 1.0, 0.3539], ["N", 0.6667, 0.1667, 0.3539], ["N", 0.8333, 0.5, 0.3539], ["N", 0.0, 0.8333, 0.3539], ["N", 1.0, 0.3333, 0.3539], ["H", 0.3333, 1.0, 0.3327], ["H", 0.1667, 0.1667, 0.3327], ["H", 0.3333, 0.5, 0.3327], ["H", 0.5, 0.8333, 0.3327], ["H", 0.6667, 0.6667, 0.3327], ["H", 0.6667, 0.1667, 0.3327], ["H", 0.8333, 0.5, 0.3327], ["H", 0.0, 0.8333, 0.3327], ["H", 1.0, 0.3333, 0.3327], ["Ga", 0.0035, 0.501, 0.0014], ["Ga", 0.1674, 0.8345, 0.9997], ["Ga", 0.0039, 0.0012, 0.0013], ["Ga", 0.1693, 0.3357, 0.0032], ["Ga", 0.3345, 0.6719, 0.9996], ["Ga", 0.3365, 0.1702, 0.0004], ["Ga", 0.4995, 0.5028, 0.9988], ["Ga", 0.6722, 0.833, 0.9989], ["Ga", 0.5017, 0.0042, 0.9986], ["Ga", 0.6655, 0.335, 0.9991], ["Ga", 0.8353, 0.6663, 0.9985], ["Ga", 0.8332, 0.1667, 0.9998], ["N", 0.1688, 0.6688, 0.0137], ["N", 0.3361, 0.0028, 0.0128], ["N", 0.1707, 0.1679, 0.0144], ["N", 0.3362, 0.507, 0.0139], ["N", 0.5039, 0.838, 0.0121], ["N", 0.5015, 0.3366, 0.0132], ["N", 0.6689, 0.666, 0.0131], ["N", 0.8354, 0.0018, 0.0134], ["N", 0.6667, 0.1689, 0.0125], ["N", 0.8337, 0.499, 0.0128], ["N", 0.9999, 0.8318, 0.0133], ["N", 0.9985, 0.332, 0.0141], ["Ga", 0.1675, 0.6672, 0.0541], ["Ga", 0.334, 0.0004, 0.0536], ["Ga", 0.1674, 0.1664, 0.0545], ["Ga", 0.3349, 0.5019, 0.0541], ["Ga", 0.5009, 0.8341, 0.0532], ["Ga", 0.5004, 0.3342, 0.0537], ["Ga", 0.6671, 0.6665, 0.0534], ["Ga", 0.8332, 1.0, 0.0538], ["Ga", 0.6665, 0.167, 0.0535], ["Ga", 0.8329, 0.5, 0.0536], ["Ga", 0.9997, 0.8324, 0.0538], ["Ga", 0.9992, 0.3328, 0.0544], ["N", 0.0, 0.5, 0.0673], ["N", 0.1667, 0.8333, 0.0673], ["N", 0.0, 0.0, 0.0673], ["N", 0.1667, 0.3333, 0.0673], ["N", 0.3333, 0.6667, 0.0673], ["N", 0.3333, 0.1667, 0.0673], ["N", 0.5, 0.5, 0.0673], ["N", 0.6667, 0.8333, 0.0673], ["N", 0.5, 0.0, 0.0673], ["N", 0.6667, 0.3333, 0.0673], ["N", 0.8333, 0.6667, 0.0673], ["N", 0.8333, 0.1667, 0.0673], ["Ga", 0.0, 0.5, 0.108], ["Ga", 0.1667, 0.8333, 0.108], ["Ga", 0.0, 0.0, 0.108], ["Ga", 0.1667, 0.3333, 0.108], ["Ga", 0.3333, 0.6667, 0.108], ["Ga", 0.3333, 0.1667, 0.108], ["Ga", 0.5, 0.5, 0.108], ["Ga", 0.6667, 0.8333, 0.108], ["Ga", 0.5, 0.0, 0.108], ["Ga", 0.6667, 0.3333, 0.108], ["Ga", 0.8333, 0.6667, 0.108], ["Ga", 0.8333, 0.1667, 0.108], ["N", 0.1667, 0.6667, 0.1213], ["N", 0.3333, 1.0, 0.1213], ["N", 0.1667, 0.1667, 0.1213], ["N", 0.3333, 0.5, 0.1213], ["N", 0.5, 0.8333, 0.1213], ["N", 0.5, 0.3333, 0.1213], ["N", 0.6667, 0.6667, 0.1213], ["N", 0.8333, 1.0, 0.1213], ["N", 0.6667, 0.1667, 0.1213], ["N", 0.8333, 0.5, 0.1213], ["N", 0.0, 0.8333, 0.1213], ["N", 1.0, 0.3333, 0.1213], ["Ga", 0.1667, 0.6667, 0.1619], ["Ga", 0.3333, 1.0, 0.1619], ["Ga", 0.1667, 0.1667, 0.1619], ["Ga", 0.3333, 0.5, 0.1619], ["Ga", 0.5, 0.8333, 0.1619], ["Ga", 0.5, 0.3333, 0.1619], ["Ga", 0.6667, 0.6667, 0.1619], ["Ga", 0.8333, 1.0, 0.1619], ["Ga", 0.6667, 0.1667, 0.1619], ["Ga", 0.8333, 0.5, 0.1619], ["Ga", 0.0, 0.8333, 0.1619], ["Ga", 1.0, 0.3333, 0.1619], ["N", 0.0, 0.5, 0.1752], ["N", 0.1667, 0.8333, 0.1752], ["N", 0.0, 0.0, 0.1752], ["N", 0.1667, 0.3333, 0.1752], ["N", 0.3333, 0.6667, 0.1752], ["N", 0.3333, 0.1667, 0.1752], ["N", 0.5, 0.5, 0.1752], ["N", 0.6667, 0.8333, 0.1752], ["N", 0.5, 0.0, 0.1752], ["N", 0.6667, 0.3333, 0.1752], ["N", 0.8333, 0.6667, 0.1752], ["N", 0.8333, 0.1667, 0.1752], ["Ga", 0.0, 0.5, 0.2159], ["Ga", 0.1667, 0.8333, 0.2159], ["Ga", 0.0, 0.0, 0.2159], ["Ga", 0.1667, 0.3333, 0.2159], ["Ga", 0.3333, 0.6667, 0.2159], ["Ga", 0.3333, 0.1667, 0.2159], ["Ga", 0.5, 0.5, 0.2159], ["Ga", 0.6667, 0.8333, 0.2159], ["Ga", 0.5, 0.0, 0.2159], ["Ga", 0.6667, 0.3333, 0.2159], ["Ga", 0.8333, 0.6667, 0.2159], ["Ga", 0.8333, 0.1667, 0.2159], ["N", 0.1667, 0.6667, 0.2292], ["N", 0.3333, 1.0, 0.2292], ["N", 0.1667, 0.1667, 0.2292], ["N", 0.3333, 0.5, 0.2292], ["N", 0.5, 0.8333, 0.2292], ["N", 0.5, 0.3333, 0.2292], ["N", 0.6667, 0.6667, 0.2292], ["N", 0.8333, 1.0, 0.2292], ["N", 0.6667, 0.1667, 0.2292], ["N", 0.8333, 0.5, 0.2292], ["N", 0.0, 0.8333, 0.2292], ["N", 1.0, 0.3333, 0.2292], ["H", 0.3333, 1.0, 0.2504], ["H", 0.1667, 0.1667, 0.2504], ["H", 0.3333, 0.5, 0.2504], ["H", 0.5, 0.8333, 0.2504], ["H", 0.6667, 0.6667, 0.2504], ["H", 0.6667, 0.1667, 0.2504], ["H", 0.8333, 0.5, 0.2504], ["H", 0.0, 0.8333, 0.2504], ["H", 1.0, 0.3333, 0.2504], ["Zr", 0.2435, 0.532, 0.8377], ["Zn", 0.2455, 0.959, 0.8309], ["O", 0.8449, 0.3594, 0.9173], ["O", 0.3422, 0.1746, 0.9608], ["Zn", 0.1574, 0.6724, 0.9416], ["O", 0.0166, 0.0135, 0.9634], ["Zn", 0.7911, 0.0013, 0.8051], ["N", 0.9642, 0.6983, 0.6802], ["N", 0.4827, 0.3369, 0.8558], ["Zn", 0.9877, 0.8731, 0.7942], ["O", 0.0112, 0.5012, 0.9629], ["Zn", 0.2689, 0.2575, 0.6893], ["O", 0.6678, 0.8511, 0.6206], ["O", 0.675, 0.2395, 0.7431], ["O", 0.1921, 0.6199, 0.7017], ["N", 0.6882, 0.3465, 0.6239], ["Zn", 0.1767, 0.5142, 0.6323], ["O", 0.1543, 0.5157, 0.7963], ["O", 0.0273, 0.1874, 0.9216], ["Zn", 0.847, 0.2237, 0.8538], ["O", 0.6889, 0.6063, 0.8367], ["Zn", 0.024, 0.8298, 0.907], ["O", 0.3373, 0.6854, 0.9595], ["O", 0.3226, 0.8867, 0.6804], ["Zr", 0.5516, 0.5443, 0.8708], ["Zn", 0.0063, 0.1766, 0.6321], ["Zn", 0.6707, 0.6603, 0.9451], ["Zn", 0.0719, 0.8885, 0.6869], ["N", 0.8285, 0.1112, 0.7178], ["Zn", 0.3257, 0.5076, 0.9468], ["N", 0.3958, 0.5675, 0.7378], ["O", 0.5265, 0.194, 0.9112], ["Zn", 0.0434, 0.0944, 0.8384], ["Zn", 0.3553, 0.0729, 0.6825], ["O", 0.3362, 0.0066, 0.7376], ["Zn", 0.3154, 0.9614, 0.7765], ["O", 0.5237, 0.8938, 0.7272], ["Zn", 0.8101, 0.7095, 0.6953], ["O", 0.8279, 0.6465, 0.96], ["Zr", 0.9801, 0.5546, 0.7089], ["N", 0.3164, 0.7364, 0.847], ["Zn", 0.8465, 0.3551, 0.6425], ["O", 0.81, 0.87, 0.6747], ["O", 0.3372, 0.4671, 0.8666], ["O", 0.2367, 0.9767, 0.9062], ["N", 0.1679, 0.3432, 0.6234], ["Zr", 0.6816, 0.9034, 0.7005], ["Zn", 0.3446, 0.353, 0.6311], ["O", 0.6002, 0.8321, 0.7986], ["N", 0.6469, 0.3437, 0.8004], ["Zn", 0.5229, 0.8449, 0.9488], ["Zn", 0.5207, 0.8664, 0.7665], ["Zn", 0.3291, 0.8422, 0.6414], ["N", 0.4886, 0.4971, 0.9594], ["Zr", 0.805, 0.5169, 0.8292], ["Zr", 0.7667, 0.9318, 0.8769], ["O", 0.1659, 0.3545, 0.6883], ["Zr", 0.1493, 0.3195, 0.8909], ["Zn", 0.5823, 0.2457, 0.8408], ["Zn", 0.9973, 0.6808, 0.6407], ["N", 0.3395, 0.1801, 0.6225], ["Zn", 0.2113, 0.7417, 0.8774], ["N", 0.3354, 0.689, 0.6245], ["Zn", 0.3281, 0.5604, 0.774], ["O", 0.441, 0.4326, 0.6953], ["O", 0.8264, 0.1662, 0.9606], ["N", 0.8788, 0.8799, 0.9043], ["O", 0.2022, 0.0867, 0.8525], ["Zn", 0.4797, 0.1936, 0.7339], ["O", 0.9707, 0.6293, 0.8526], ["O", 0.1577, 0.2797, 0.8198], ["N", 0.7798, 0.3519, 0.8545], ["Zr", 0.7099, 0.2046, 0.7001], ["O", 0.4964, 0.0003, 0.7924], ["O", 0.7605, 0.529, 0.7227], ["Zn", 0.8682, 0.2324, 0.7508], ["O", 0.9931, 0.0021, 0.6207], ["O", 0.5063, 0.0116, 0.9581], ["O", 0.4155, 0.5137, 0.8058], ["O", 0.954, 0.1412, 0.8679], ["O", 0.1001, 0.7389, 0.7359], ["N", 0.6821, 0.8322, 0.9595], ["O", 0.7007, 0.0248, 0.8436], ["Zn", 0.8192, 0.7897, 0.7582], ["Zr", 0.3103, 0.824, 0.7207], ["Zn", 0.619, 0.6754, 0.8075], ["O", 0.0046, 0.5205, 0.6226], ["O", 0.8981, 0.9282, 0.8219], ["Zn", 0.9812, 0.2556, 0.6975], ["O", 0.1724, 0.3394, 0.9655], ["O", 0.8365, 0.6808, 0.621], ["N", 0.4357, 0.0459, 0.849], ["N", 0.1832, 0.0717, 0.6778], ["N", 0.8862, 0.3691, 0.6829], ["O", 0.7069, 0.7476, 0.7238], ["O", 0.4949, 0.0096, 0.6214], ["Zn", 0.6667, 0.1833, 0.791], ["Zr", 0.3656, 0.1365, 0.8811], ["Zn", 0.51, 0.4055, 0.7931], ["N", 0.7065, 0.016, 0.9097], ["O", 0.6494, 0.0347, 0.6744], ["Zn", 0.175, 0.1811, 0.9463], ["O", 0.6654, 0.5932, 0.7719], ["Zr", 0.5543, 0.5264, 0.7317], ["O", 0.5953, 0.7494, 0.8658], ["Zr", 0.3337, 0.5506, 0.6986], ["Zn", 0.6621, 0.4997, 0.6318], ["N", 0.5112, 0.5267, 0.624], ["Zr", 0.9512, 0.4871, 0.8822], ["Zn", 0.8449, 0.4946, 0.9461], ["O", 0.616, 0.521, 0.9082], ["O", 0.3087, 0.7453, 0.7639], ["N", 0.1519, 0.8591, 0.798], ["Zr", 0.4964, 0.9127, 0.8331], ["Zr", 0.6796, 0.1629, 0.9301], ["Zr", 0.8583, 0.989, 0.9373], ["N", 0.8427, 0.1804, 0.7895], ["Zn", 0.5107, 0.1918, 0.6322], ["Zn", 0.497, 0.6818, 0.6395], ["Zn", 0.662, 0.0124, 0.6357], ["Zn", 0.1721, 0.0273, 0.637], ["Zr", 0.7596, 0.4462, 0.7617], ["O", 0.1607, 0.8471, 0.6231], ["O", 0.8359, 0.1758, 0.6222], ["O", 0.5011, 0.7196, 0.6805], ["Zr", 0.498, 0.3493, 0.935], ["O", 0.487, 0.3459, 0.7526], ["O", 0.5317, 0.2101, 0.6928], ["O", 0.3157, 0.2743, 0.9088], ["O", 0.9025, 0.5899, 0.7913], ["N", 0.951, 0.4604, 0.7488], ["Zr", 0.0956, 0.6514, 0.774], ["N", 0.0756, 0.4246, 0.8628], ["O", 0.6548, 0.3305, 0.9595], ["O", 0.1813, 0.8355, 0.9622], ["Zn", 0.0128, 0.3386, 0.945], ["Zn", 0.0237, 0.3119, 0.8007], ["Zn", 0.8252, 0.8387, 0.6366], ["O", 0.1865, 0.4697, 0.9172], ["Zn", 0.3247, 0.3043, 0.8354], ["Zn", 0.3179, 0.9972, 0.9432], ["N", 0.0737, 0.6793, 0.9059]]}, "structure_after_r2scan": {"lattice_angstrom": [[9.567, 5.524, 0.0], [-9.567, 5.524, 0.0], [0.0, 0.0, 48.113]], "sites_fractional": [["Ga", 0.9989, 0.5029, 0.5831], ["Ga", 0.1656, 0.8346, 0.5835], ["Ga", 0.0, 0.0016, 0.5812], ["Ga", 0.1678, 0.3367, 0.5836], ["Ga", 0.3338, 0.6709, 0.5848], ["Ga", 0.3348, 0.1702, 0.5833], ["Ga", 0.5017, 0.5059, 0.5841], ["Ga", 0.6648, 0.8355, 0.5817], ["Ga", 0.496, 0.9997, 0.5823], ["Ga", 0.6705, 0.3362, 0.5843], ["Ga", 0.8336, 0.6696, 0.5818], ["Ga", 0.8319, 0.1693, 0.5824], ["N", 0.1658, 0.6689, 0.5701], ["N", 0.3307, 0.0005, 0.5697], ["N", 0.1667, 0.1692, 0.5695], ["N", 0.3338, 0.5039, 0.57], ["N", 0.4987, 0.8354, 0.5694], ["N", 0.5037, 0.3379, 0.57], ["N", 0.6681, 0.6709, 0.5693], ["N", 0.8332, 0.0031, 0.5695], ["N", 0.665, 0.1671, 0.5699], ["N", 0.8341, 0.5028, 0.5696], ["N", 0.0008, 0.8354, 0.5695], ["N", 0.9991, 0.3359, 0.5701], ["Ga", 0.167, 0.667, 0.5296], ["Ga", 0.3328, 0.0001, 0.5292], ["Ga", 0.1674, 0.1677, 0.5292], ["Ga", 0.3337, 0.5007, 0.5297], ["Ga", 0.4991, 0.8331, 0.5291], ["Ga", 0.5008, 0.3343, 0.5298], ["Ga", 0.6662, 0.6665, 0.529], ["Ga", 0.8332, 0.0005, 0.5289], ["Ga", 0.6663, 0.167, 0.5293], ["Ga", 0.8332, 0.4998, 0.5292], ["Ga", 0.0005, 0.8334, 0.5289], ["Ga", 0.0004, 0.3339, 0.5294], ["N", 0.0, 0.5, 0.5159], ["N", 0.1667, 0.8333, 0.5159], ["N", 0.0, 0.0, 0.5159], ["N", 0.1667, 0.3333, 0.5159], ["N", 0.3333, 0.6667, 0.5159], ["N", 0.3333, 0.1667, 0.5159], ["N", 0.5, 0.5, 0.5159], ["N", 0.6667, 0.8333, 0.5159], ["N", 0.5, 0.0, 0.5159], ["N", 0.6667, 0.3333, 0.5159], ["N", 0.8333, 0.6667, 0.5159], ["N", 0.8333, 0.1667, 0.5159], ["Ga", 0.0, 0.5, 0.4752], ["Ga", 0.1667, 0.8333, 0.4752], ["Ga", 0.0, 0.0, 0.4752], ["Ga", 0.1667, 0.3333, 0.4752], ["Ga", 0.3333, 0.6667, 0.4752], ["Ga", 0.3333, 0.1667, 0.4752], ["Ga", 0.5, 0.5, 0.4752], ["Ga", 0.6667, 0.8333, 0.4752], ["Ga", 0.5, 0.0, 0.4752], ["Ga", 0.6667, 0.3333, 0.4752], ["Ga", 0.8333, 0.6667, 0.4752], ["Ga", 0.8333, 0.1667, 0.4752], ["N", 0.1667, 0.6667, 0.4619], ["N", 0.3333, 1.0, 0.4619], ["N", 0.1667, 0.1667, 0.4619], ["N", 0.3333, 0.5, 0.4619], ["N", 0.5, 0.8333, 0.4619], ["N", 0.5, 0.3333, 0.4619], ["N", 0.6667, 0.6667, 0.4619], ["N", 0.8333, 1.0, 0.4619], ["N", 0.6667, 0.1667, 0.4619], ["N", 0.8333, 0.5, 0.4619], ["N", 0.0, 0.8333, 0.4619], ["N", 1.0, 0.3333, 0.4619], ["Ga", 0.1667, 0.6667, 0.4212], ["Ga", 0.3333, 1.0, 0.4212], ["Ga", 0.1667, 0.1667, 0.4212], ["Ga", 0.3333, 0.5, 0.4212], ["Ga", 0.5, 0.8333, 0.4212], ["Ga", 0.5, 0.3333, 0.4212], ["Ga", 0.6667, 0.6667, 0.4212], ["Ga", 0.8333, 1.0, 0.4212], ["Ga", 0.6667, 0.1667, 0.4212], ["Ga", 0.8333, 0.5, 0.4212], ["Ga", 0.0, 0.8333, 0.4212], ["Ga", 1.0, 0.3333, 0.4212], ["N", 0.0, 0.5, 0.4079], ["N", 0.1667, 0.8333, 0.4079], ["N", 0.0, 0.0, 0.4079], ["N", 0.1667, 0.3333, 0.4079], ["N", 0.3333, 0.6667, 0.4079], ["N", 0.3333, 0.1667, 0.4079], ["N", 0.5, 0.5, 0.4079], ["N", 0.6667, 0.8333, 0.4079], ["N", 0.5, 0.0, 0.4079], ["N", 0.6667, 0.3333, 0.4079], ["N", 0.8333, 0.6667, 0.4079], ["N", 0.8333, 0.1667, 0.4079], ["Ga", 0.0, 0.5, 0.3672], ["Ga", 0.1667, 0.8333, 0.3672], ["Ga", 0.0, 0.0, 0.3672], ["Ga", 0.1667, 0.3333, 0.3672], ["Ga", 0.3333, 0.6667, 0.3672], ["Ga", 0.3333, 0.1667, 0.3672], ["Ga", 0.5, 0.5, 0.3672], ["Ga", 0.6667, 0.8333, 0.3672], ["Ga", 0.5, 0.0, 0.3672], ["Ga", 0.6667, 0.3333, 0.3672], ["Ga", 0.8333, 0.6667, 0.3672], ["Ga", 0.8333, 0.1667, 0.3672], ["N", 0.1667, 0.6667, 0.3539], ["N", 0.3333, 1.0, 0.3539], ["N", 0.1667, 0.1667, 0.3539], ["N", 0.3333, 0.5, 0.3539], ["N", 0.5, 0.8333, 0.3539], ["N", 0.5, 0.3333, 0.3539], ["N", 0.6667, 0.6667, 0.3539], ["N", 0.8333, 1.0, 0.3539], ["N", 0.6667, 0.1667, 0.3539], ["N", 0.8333, 0.5, 0.3539], ["N", 0.0, 0.8333, 0.3539], ["N", 1.0, 0.3333, 0.3539], ["H", 0.3333, 1.0, 0.3327], ["H", 0.1667, 0.1667, 0.3327], ["H", 0.3333, 0.5, 0.3327], ["H", 0.5, 0.8333, 0.3327], ["H", 0.6667, 0.6667, 0.3327], ["H", 0.6667, 0.1667, 0.3327], ["H", 0.8333, 0.5, 0.3327], ["H", 0.0, 0.8333, 0.3327], ["H", 1.0, 0.3333, 0.3327], ["Ga", 0.0021, 0.4964, 0.0014], ["Ga", 0.1651, 0.8285, 0.0003], ["Ga", 0.0019, 0.9971, 0.0017], ["Ga", 0.1673, 0.3309, 0.0029], ["Ga", 0.3341, 0.6689, 0.999], ["Ga", 0.3343, 0.1654, 0.0012], ["Ga", 0.4982, 0.4986, 0.999], ["Ga", 0.6691, 0.8282, 0.9997], ["Ga", 0.5, 0.999, 0.9992], ["Ga", 0.6641, 0.3305, 0.9997], ["Ga", 0.8336, 0.6616, 0.9987], ["Ga", 0.8305, 0.1615, 0.0], ["N", 0.1677, 0.6635, 0.0138], ["N", 0.3341, 0.9979, 0.0132], ["N", 0.1687, 0.164, 0.0146], ["N", 0.3342, 0.5028, 0.0135], ["N", 0.5017, 0.8336, 0.0126], ["N", 0.5002, 0.3327, 0.0134], ["N", 0.6675, 0.6615, 0.0134], ["N", 0.8339, 0.9981, 0.0137], ["N", 0.6653, 0.1648, 0.0128], ["N", 0.8329, 0.4951, 0.013], ["N", 0.9982, 0.828, 0.0134], ["N", 0.9968, 0.3274, 0.0139], ["Ga", 0.1674, 0.6664, 0.0541], ["Ga", 0.3337, 0.9997, 0.0538], ["Ga", 0.1671, 0.1661, 0.0547], ["Ga", 0.3345, 0.5016, 0.0539], ["Ga", 0.5002, 0.8334, 0.0534], ["Ga", 0.5004, 0.3339, 0.0539], ["Ga", 0.667, 0.6659, 0.0536], ["Ga", 0.8331, 0.9998, 0.054], ["Ga", 0.6663, 0.1665, 0.0537], ["Ga", 0.8329, 0.4997, 0.0537], ["Ga", 0.9993, 0.8319, 0.0539], ["Ga", 0.999, 0.3324, 0.0543], ["N", 0.0, 0.5, 0.0673], ["N", 0.1667, 0.8333, 0.0673], ["N", 0.0, 0.0, 0.0673], ["N", 0.1667, 0.3333, 0.0673], ["N", 0.3333, 0.6667, 0.0673], ["N", 0.3333, 0.1667, 0.0673], ["N", 0.5, 0.5, 0.0673], ["N", 0.6667, 0.8333, 0.0673], ["N", 0.5, 0.0, 0.0673], ["N", 0.6667, 0.3333, 0.0673], ["N", 0.8333, 0.6667, 0.0673], ["N", 0.8333, 0.1667, 0.0673], ["Ga", 0.0, 0.5, 0.108], ["Ga", 0.1667, 0.8333, 0.108], ["Ga", 0.0, 0.0, 0.108], ["Ga", 0.1667, 0.3333, 0.108], ["Ga", 0.3333, 0.6667, 0.108], ["Ga", 0.3333, 0.1667, 0.108], ["Ga", 0.5, 0.5, 0.108], ["Ga", 0.6667, 0.8333, 0.108], ["Ga", 0.5, 0.0, 0.108], ["Ga", 0.6667, 0.3333, 0.108], ["Ga", 0.8333, 0.6667, 0.108], ["Ga", 0.8333, 0.1667, 0.108], ["N", 0.1667, 0.6667, 0.1213], ["N", 0.3333, 1.0, 0.1213], ["N", 0.1667, 0.1667, 0.1213], ["N", 0.3333, 0.5, 0.1213], ["N", 0.5, 0.8333, 0.1213], ["N", 0.5, 0.3333, 0.1213], ["N", 0.6667, 0.6667, 0.1213], ["N", 0.8333, 1.0, 0.1213], ["N", 0.6667, 0.1667, 0.1213], ["N", 0.8333, 0.5, 0.1213], ["N", 0.0, 0.8333, 0.1213], ["N", 1.0, 0.3333, 0.1213], ["Ga", 0.1667, 0.6667, 0.1619], ["Ga", 0.3333, 1.0, 0.1619], ["Ga", 0.1667, 0.1667, 0.1619], ["Ga", 0.3333, 0.5, 0.1619], ["Ga", 0.5, 0.8333, 0.1619], ["Ga", 0.5, 0.3333, 0.1619], ["Ga", 0.6667, 0.6667, 0.1619], ["Ga", 0.8333, 1.0, 0.1619], ["Ga", 0.6667, 0.1667, 0.1619], ["Ga", 0.8333, 0.5, 0.1619], ["Ga", 0.0, 0.8333, 0.1619], ["Ga", 1.0, 0.3333, 0.1619], ["N", 0.0, 0.5, 0.1752], ["N", 0.1667, 0.8333, 0.1752], ["N", 0.0, 0.0, 0.1752], ["N", 0.1667, 0.3333, 0.1752], ["N", 0.3333, 0.6667, 0.1752], ["N", 0.3333, 0.1667, 0.1752], ["N", 0.5, 0.5, 0.1752], ["N", 0.6667, 0.8333, 0.1752], ["N", 0.5, 0.0, 0.1752], ["N", 0.6667, 0.3333, 0.1752], ["N", 0.8333, 0.6667, 0.1752], ["N", 0.8333, 0.1667, 0.1752], ["Ga", 0.0, 0.5, 0.2159], ["Ga", 0.1667, 0.8333, 0.2159], ["Ga", 0.0, 0.0, 0.2159], ["Ga", 0.1667, 0.3333, 0.2159], ["Ga", 0.3333, 0.6667, 0.2159], ["Ga", 0.3333, 0.1667, 0.2159], ["Ga", 0.5, 0.5, 0.2159], ["Ga", 0.6667, 0.8333, 0.2159], ["Ga", 0.5, 0.0, 0.2159], ["Ga", 0.6667, 0.3333, 0.2159], ["Ga", 0.8333, 0.6667, 0.2159], ["Ga", 0.8333, 0.1667, 0.2159], ["N", 0.1667, 0.6667, 0.2292], ["N", 0.3333, 1.0, 0.2292], ["N", 0.1667, 0.1667, 0.2292], ["N", 0.3333, 0.5, 0.2292], ["N", 0.5, 0.8333, 0.2292], ["N", 0.5, 0.3333, 0.2292], ["N", 0.6667, 0.6667, 0.2292], ["N", 0.8333, 1.0, 0.2292], ["N", 0.6667, 0.1667, 0.2292], ["N", 0.8333, 0.5, 0.2292], ["N", 0.0, 0.8333, 0.2292], ["N", 1.0, 0.3333, 0.2292], ["H", 0.3333, 1.0, 0.2504], ["H", 0.1667, 0.1667, 0.2504], ["H", 0.3333, 0.5, 0.2504], ["H", 0.5, 0.8333, 0.2504], ["H", 0.6667, 0.6667, 0.2504], ["H", 0.6667, 0.1667, 0.2504], ["H", 0.8333, 0.5, 0.2504], ["H", 0.0, 0.8333, 0.2504], ["H", 1.0, 0.3333, 0.2504], ["Zr", 0.2301, 0.4992, 0.8372], ["Zn", 0.2342, 0.9209, 0.834], ["O", 0.8352, 0.3435, 0.9178], ["O", 0.3374, 0.1655, 0.962], ["Zn", 0.153, 0.6619, 0.9413], ["O", 0.0127, 0.0056, 0.9636], ["Zn", 0.7804, 0.9726, 0.8053], ["N", 0.9579, 0.6677, 0.6803], ["N", 0.4629, 0.3003, 0.8571], ["Zn", 0.9891, 0.8118, 0.8043], ["O", 0.0073, 0.4901, 0.9628], ["Zn", 0.2578, 0.2257, 0.688], ["O", 0.6637, 0.8424, 0.6206], ["O", 0.6617, 0.1997, 0.7453], ["O", 0.1824, 0.587, 0.7022], ["N", 0.6853, 0.338, 0.6245], ["Zn", 0.1731, 0.5062, 0.6322], ["O", 0.1471, 0.4764, 0.7954], ["O", 0.0113, 0.1743, 0.9211], ["Zn", 0.8381, 0.1916, 0.8521], ["O", 0.6775, 0.5718, 0.8385], ["Zn", 0.0105, 0.8076, 0.9082], ["O", 0.3387, 0.68, 0.9591], ["O", 0.3043, 0.8583, 0.6809], ["Zr", 0.5368, 0.5092, 0.8716], ["Zn", 0.0021, 0.1689, 0.6318], ["Zn", 0.6691, 0.6535, 0.9455], ["Zn", 0.0865, 0.8556, 0.6864], ["N", 0.8148, 0.0765, 0.7187], ["Zn", 0.3248, 0.5004, 0.9471], ["N", 0.397, 0.5314, 0.7367], ["O", 0.5113, 0.1718, 0.9127], ["Zn", 0.0252, 0.0503, 0.8386], ["Zn", 0.3598, 0.0545, 0.6804], ["O", 0.3202, 0.967, 0.7399], ["Zn", 0.3016, 0.9163, 0.7778], ["O", 0.5087, 0.8602, 0.7267], ["Zn", 0.8191, 0.7029, 0.6944], ["O", 0.8248, 0.6365, 0.9604], ["Zr", 0.9666, 0.5197, 0.7086], ["N", 0.3034, 0.6989, 0.8478], ["Zn", 0.8414, 0.3397, 0.6429], ["O", 0.7987, 0.8479, 0.6741], ["O", 0.3232, 0.4359, 0.8658], ["O", 0.2137, 0.9652, 0.9104], ["N", 0.1651, 0.3352, 0.6239], ["Zr", 0.666, 0.8723, 0.6993], ["Zn", 0.3419, 0.3449, 0.6317], ["O", 0.6323, 0.7952, 0.7875], ["N", 0.6276, 0.3064, 0.8007], ["Zn", 0.5261, 0.841, 0.9457], ["Zn", 0.5053, 0.8322, 0.7662], ["Zn", 0.3226, 0.8308, 0.6405], ["N", 0.4876, 0.4891, 0.9595], ["Zr", 0.7853, 0.4756, 0.8288], ["Zr", 0.7421, 0.9001, 0.8791], ["O", 0.1564, 0.3215, 0.691], ["Zr", 0.1452, 0.3076, 0.8921], ["Zn", 0.5646, 0.2108, 0.8422], ["Zn", 0.9909, 0.6647, 0.6401], ["N", 0.3339, 0.1706, 0.6228], ["Zn", 0.1995, 0.7084, 0.8777], ["N", 0.3328, 0.6798, 0.6242], ["Zn", 0.3235, 0.5255, 0.7723], ["O", 0.4342, 0.404, 0.6914], ["O", 0.8186, 0.1549, 0.9608], ["N", 0.8588, 0.8524, 0.9062], ["O", 0.1792, 0.0385, 0.8544], ["Zn", 0.4663, 0.1506, 0.7358], ["O", 0.9503, 0.5947, 0.8519], ["O", 0.1444, 0.2334, 0.8192], ["N", 0.7639, 0.3143, 0.855], ["Zr", 0.7028, 0.1755, 0.7012], ["O", 0.4871, 0.9544, 0.7946], ["O", 0.7511, 0.4847, 0.722], ["Zn", 0.8585, 0.1983, 0.7516], ["O", 0.9902, 0.9951, 0.6207], ["O", 0.5032, 0.0038, 0.9593], ["O", 0.4078, 0.4893, 0.8061], ["O", 0.9271, 0.0938, 0.8663], ["O", 0.0881, 0.7028, 0.7368], ["N", 0.6793, 0.8243, 0.9609], ["O", 0.6819, 0.9747, 0.8418], ["Zn", 0.7214, 0.7386, 0.7612], ["Zr", 0.2973, 0.791, 0.7205], ["Zn", 0.6013, 0.6438, 0.8125], ["O", 0.9988, 0.5062, 0.6226], ["O", 0.8884, 0.888, 0.8164], ["Zn", 0.9695, 0.2198, 0.698], ["O", 0.1673, 0.328, 0.9651], ["O", 0.8348, 0.6729, 0.6209], ["N", 0.4208, 0.0127, 0.8536], ["N", 0.1804, 0.0411, 0.6777], ["N", 0.8789, 0.3361, 0.6831], ["O", 0.7003, 0.7146, 0.7224], ["O", 0.4898, 0.0007, 0.6217], ["Zn", 0.6505, 0.1476, 0.7912], ["Zr", 0.3442, 0.1106, 0.8837], ["Zn", 0.4977, 0.3766, 0.7913], ["N", 0.6794, 0.9853, 0.9114], ["O", 0.6375, 0.0094, 0.6747], ["Zn", 0.1701, 0.1691, 0.9457], ["O", 0.6608, 0.5502, 0.771], ["Zr", 0.5468, 0.4785, 0.7268], ["O", 0.5794, 0.7131, 0.8664], ["Zr", 0.3247, 0.5198, 0.6982], ["Zn", 0.6607, 0.4922, 0.6322], ["N", 0.5093, 0.5174, 0.6239], ["Zr", 0.9359, 0.458, 0.8816], ["Zn", 0.8417, 0.4852, 0.9457], ["O", 0.6097, 0.4946, 0.9082], ["O", 0.2986, 0.706, 0.7635], ["N", 0.1511, 0.8055, 0.8016], ["Zr", 0.4754, 0.8858, 0.8361], ["Zr", 0.6687, 0.1471, 0.9306], ["Zr", 0.8525, 0.9736, 0.9382], ["N", 0.8315, 0.1525, 0.7911], ["Zn", 0.5064, 0.1845, 0.6318], ["Zn", 0.4928, 0.6707, 0.6389], ["Zn", 0.6568, 0.0028, 0.6353], ["Zn", 0.1662, 0.0133, 0.6366], ["Zr", 0.7486, 0.4107, 0.7618], ["O", 0.1552, 0.8342, 0.6229], ["O", 0.8308, 0.1654, 0.6222], ["O", 0.4885, 0.6928, 0.6804], ["Zr", 0.4938, 0.3356, 0.9364], ["O", 0.4733, 0.3106, 0.7513], ["O", 0.5263, 0.1861, 0.6956], ["O", 0.305, 0.2579, 0.91], ["O", 0.8934, 0.554, 0.7921], ["N", 0.941, 0.4231, 0.749], ["Zr", 0.0838, 0.6057, 0.7734], ["N", 0.0617, 0.3927, 0.8628], ["O", 0.6507, 0.322, 0.9601], ["O", 0.1754, 0.821, 0.963], ["Zn", 0.0048, 0.3254, 0.9455], ["Zn", 0.0182, 0.2741, 0.7998], ["Zn", 0.8221, 0.8306, 0.6357], ["O", 0.1892, 0.4607, 0.917], ["Zn", 0.3126, 0.2683, 0.8344], ["Zn", 0.3129, 0.986, 0.9453], ["N", 0.0617, 0.6566, 0.9054]]}, "definitions": "The barrier for holes is the channel's valence edge less the insulator's, and that for electrons is the insulator's conduction edge less the channel's. By our own rule, the glass's valence edge passes over one filled level for every 20 anions, which in oxides usually puts it 0.2 to 0.7 eV under the highest, and with nitrogen can put it further. Its conduction edge passes over up to as many empty levels that are spread over fewer than ten atoms.", "run_times": ["r²SCAN and HSE06 on the channel's crystal (4 atoms): 11 s on 16 vCPUs (Intel Xeon).", "melt, quench and vibrations of the glass with PET-MAD, 6 runs (128 atoms): 3,413 to 4,188 s each on 4 vCPUs (AMD EPYC).", "r²SCAN relaxation of the glass in the DFT code, 6 runs (128 atoms): 223 to 521 s each on 16 vCPUs (AMD EPYC).", "levels of the glass in the DFT code, once with HSE06 and twice with dielectric-dependent PBE0, 6 runs (128 atoms): 466 to 621 s each on 16 vCPUs (AMD EPYC).", "melt and quench of the insulator on the channel with PET-MAD, 10 runs (310 atoms): 1,434 to 2,290 s each on 16 vCPUs (AMD EPYC).", "r²SCAN relaxation of the stack in the DFT code, 10 runs (400 atoms): 517 to 1,335 s each on 16 vCPUs (AMD EPYC, Intel Xeon)."]}